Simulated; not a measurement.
{"formula": "In3Ga4Sn2", "space_group": "P-1", "property": "relaxed structure and formation energy", "method": {"name": "r²SCAN", "program": "dft", "known_error": "On alloys and other crystals with few anions or none in our tests, it missed measured formation enthalpies by 0.05 eV per atom and volumes by 1.5% on average. Its competing phases and elements may have used any of our builds. Put on one zero, their energies agreed within 0.13 meV per atom in nine of ten, but about one magnetic run in fifty ended in another state."}, "notes": ["DFT took every step of the relaxation. No distortion of lower symmetry was looked for, except any that an order of spins or orbitals brings, so the crystal may be unstable against one.", "The values with spin–orbit coupling rest on a further run, with no atom moved. All the others leave it out.", "The hull is built from a list of measured and predicted phases of these elements, in the same method. Most of those were relaxed by a learned potential and then loosely by DFT, which in a few left the potential's cell as it was.", "The states at the Fermi level are averaged over about 0.1 eV.", "A label such as In1 counts that element's sites, in the structure's order.", "The formation energy is relative to tetragonal In, α-Ga and grey Sn.", "Our list of phases has no other structure of this formula, so none was compared.", "r²SCAN puts grey tin, the reference for Sn, about 0.1 eV per atom too far below white tin, the metal (against the real difference in Mehl et al., arXiv:2010.07168). So a metal's formation energy can be about 0.1 eV too high for each Sn atom, as our fit to measured intermetallics also finds, with a wide scatter. That changes its energy above the hull only where elemental Sn is a competing phase."], "caution": "Some of these results are doubtful; see the notes after them.", "structure": {"cell": {"a": 5.126, "b": 6.464, "c": 8.244, "alpha": 113.73, "beta": 99.34, "gamma": 111.81}, "sites": [["In", "1a", 0, 0, 0], ["In", "2i", 0.455, 1.0206, 0.783], ["Ga", "2i", 0.1325, 0.2454, 0.581], ["Ga", "2i", 0.194, 0.423, 0.938], ["Sn", "2i", 0.2463, 0.5214, 0.3699]], "relaxed_in": "r²SCAN", "before_relaxation": {"source": "a calculated one from the Alexandria database", "space_group": "P-1", "cell": {"a": 5.117, "b": 5.861, "c": 8.105, "alpha": 100.95, "beta": 90.46, "gamma": 115.54}, "sites": [["In", "1a", 0, 0, 0], ["In", "2i", 0.4263, 0.9251, 0.7069], ["Ga", "2i", 0.0609, 0.2064, 0.6478], ["Ga", "2i", 0.295, 0.5921, 0.9707], ["Sn", "2i", 0.2739, 0.4675, 0.3388]]}}, "values": {"formation_energy_eV_per_atom": 0.101, "energy_above_hull_meV_per_atom": 101, "cohesive_energy_eV_per_atom": 2.68, "band_gap_eV": 0.0, "states_at_fermi_level_per_eV_per_atom": 0.38, "unenhanced_sommerfeld_coefficient_mJ_per_K2_per_mol_of_atoms": 0.89, "density_g_per_cm3": 6.62, "volume_Å3_per_atom": 23.99, "magnetic_order": "none", "formation_energy_with_spin_orbit_eV_per_atom": 0.102, "band_gap_with_spin_orbit_eV": 0.0, "states_at_fermi_level_with_spin_orbit_per_eV_per_atom": 0.38, "dimensions_of_bonding": 3, "is_polar": false, "nearest_neighbours_Å": {"Ga–Ga": 2.55, "In–Ga": 2.83, "Ga–Sn": 2.85}, "neighbours": {"In1": "2 Ga at 2.83 Å, 2 Sn at 3.09 Å and 4 In (2 at 3.14 and 2 at 3.16 Å)", "In2": "5 Ga at 2.94 to 3.34 Å, 3 In (1 at 3.14, 1 at 3.16 and 1 at 3.66 Å) and 3 Sn (1 at 3.25, 1 at 3.52 and 1 at 3.60 Å)", "Ga1": "2 Ga at 2.55 and 2.61 Å, 3 Sn (2 at 2.85 and 1 at 2.93 Å) and 2 In at 3.18 and 3.23 Å", "Ga2": "3 Ga (1 at 2.61, 1 at 2.70 and 1 at 2.77 Å), 4 In at 2.83 to 3.34 Å and 2 Sn at 3.30 and 3.34 Å", "Sn": "5 Ga (3 at 2.85 to 2.93 and 2 at 3.30 to 3.34 Å), 4 In at 3.09 to 3.60 Å and 2 Sn at 3.26 and 3.57 Å"}, "lowest_mixture_of_other_formulas": [{"formula": "Ga", "share_of_atoms": 0.444}, {"formula": "In", "share_of_atoms": 0.333}, {"formula": "Sn", "share_of_atoms": 0.222}], "energy_above_that_mixture_meV_per_atom": 101, "lower_form_from_a_second_start": {"space_group": "P-1", "cell": {"a": 5.422, "b": 6.275, "c": 6.843, "alpha": 101.51, "beta": 91.48, "gamma": 112.21}, "sites": [["In", "1a", 0, 0, 0], ["In", "2i", 0.433, 0.8761, 0.7574], ["Ga", "2i", 0.1251, 0.2143, 0.4784], ["Ga", "2i", 0.2292, 0.4311, 0.8769], ["Sn", "2i", 0.2943, 0.6123, 0.3026]]}}, "notes_on_the_results": {"notes": ["The crystal's relaxation moved far from the starting structure.", "Started from a learned potential's guess instead, DFT relaxes the crystal into another form, with space group P-1 and 23.32 Å³ per atom, which is 4 meV per atom lower.", "Neighbours in that form: In1 has 4 Ga (2 at 2.83 and 2 at 3.23 Å) and 4 In (2 at 3.15 and 2 at 3.20 Å). In2 has 3 Ga (1 at 2.88, 1 at 3.09 and 1 at 3.19 Å), 2 Sn at 3.10 and 3.14 Å and 3 In (1 at 3.15, 1 at 3.20 and 1 at 3.31 Å). Ga1 has 2 Ga at 2.60 and 2.73 Å, 3 Sn (1 at 2.84, 1 at 3.14 and 1 at 3.16 Å) and 3 In (1 at 3.09, 1 at 3.19 and 1 at 3.23 Å). Ga2 has 3 Ga (1 at 2.73, 1 at 3.07 and 1 at 3.32 Å), 2 In at 2.83 and 2.88 Å and 3 Sn (1 at 2.87, 1 at 2.96 and 1 at 2.97 Å). Sn has 6 Ga at 2.84 to 3.16 Å and 2 In at 3.10 and 3.14 Å.", "The other values and the later notes are of the crystal, and not of that form.", "No moments survive from a start with parallel spins."]}, "run_times": {"relaxation_and_ground_state": ["The learned potential PET-MAD, first guess at the structure, which DFT may not use (9 atoms): 15 s on 4 vCPUs (AMD EPYC).", "r²SCAN single point, 3 runs (9 atoms): from 14 s (48 k-points, spin-polarised) to 20 s (60 k-points, spin-polarised) on 4 vCPUs (AMD EPYC), summing to 51 s.", "r²SCAN single point, 5 runs (9 atoms): from 8 s (168 k-points, light settings) to 18 s (448 k-points) on 16 vCPUs (AMD EPYC), summing to 62 s.", "r²SCAN relaxation, 7 runs (9 atoms): from 11 s (75 k-points, 5 steps) to 49 s (210 k-points, 15 steps) on 16 vCPUs (AMD EPYC), summing to 3.4 min.", "r²SCAN single point with band energies (9 atoms, 240 k-points, bands at 554 k-points): 20 s on 16 vCPUs (AMD EPYC).", "r²SCAN single point with density of states (9 atoms, 112 k-points, 896-point k-mesh for the density of states): 15 s on 16 vCPUs (AMD EPYC).", "r²SCAN+SOC single point with density of states (9 atoms, 112 k-points, 896-point k-mesh for the density of states): 65 s on 16 vCPUs (AMD EPYC).", "Together these used 1.7 vCPU-hours."]}}